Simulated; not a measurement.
{"formula": "CsOsOBr4", "space_group": "C2/m", "property": "band gap", "method": {"name": "HSE06, without phonons or spin–orbit coupling", "program": "dft", "known_error": "In our one test on a magnet of a 4d or 5d metal HSE06's gap was about 2 eV wider than the measured one, and in 44 magnetic insulators of 3d metals it missed by 0.7 eV on average."}, "notes": ["Whether the gap is direct is judged in the zone of the magnetic cell, which is twice as large as the crystal's primitive cell and folds its bands.", "HSE06 with spin–orbit coupling isn't set up here for magnets.", "Spin–orbit coupling, which is left out, may change this gap.", "The remaining notes are on the crystal's structure and ground state.", "r²SCAN+rVV10 can choose the wrong magnetic order, or give one to a crystal that really has none."], "caution": "The crystal's structure or ground state is in some doubt; see the notes after the results.", "values": {"band_gap_eV": 0.32, "gap_type": "direct", "least_direct_gap_eV": 0.32, "band_gap_with_spin_orbit_eV": null}, "structure": {"cell": {"a": 12.886, "b": 3.769, "c": 8.432, "beta": 110.66}, "sites": [["Cs", "2a", 0, 0, 0], ["Os", "2d", 0, 0.5, 0.5], ["O", "2c", 0, 0, 0.5], ["Br", "4i", 0.346, 0, 0.2145], ["Br", "4i", 0.3593, 0, 0.6379]], "relaxed_in": "r²SCAN+rVV10", "starting_structure": "a calculated one from the Open Quantum Materials Database"}, "ground_state": {"method": "r²SCAN+rVV10", "program": "dft", "energy_above_hull_meV_per_atom": 53, "band_gap_eV": 0.09, "magnetic_order": "antiferromagnetic"}, "notes_on_the_results": {"notes": ["The remaining notes are on the crystal's structure and ground state.", "The crystal's strongest bonds, judged by their lengths, formed layers before its relaxation, and now form a three-dimensional network.", "The ground state leaves out spin–orbit coupling, which is strong on Os, and can change or remove the moments, and with them the order and any gap.", "A further run with spin–orbit coupling ended with markedly other moments than the ground state's, which may or may not be the coupling's doing."]}, "run_times": {"this_property": ["HSE06 single point with band energies, 3 runs (14 atoms, 18 k-points, spin-polarised): from 1.9 min to 2.6 min (both of those: bands at 8 k-points) on 16 vCPUs (Intel Xeon), summing to 6.8 min.", "PBEsol+U single point, 2 runs (14 atoms, 12 k-points, spin-polarised): 10 to 20 s each on 4 vCPUs (Intel Xeon).", "PBEsol+U search for the lowest filling of the orbitals (14 atoms, 12 k-points, spin-polarised, light settings): 3.5 min on 4 vCPUs (Intel Xeon).", "Together these used 2.1 vCPU-hours."]}}